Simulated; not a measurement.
{"formula": "C26H46O4", "space_group": "P-1", "property": "refractive index and optical absorption", "method": {"name": "r²SCAN+rVV10 by independent particles, moved to HSE06's gap, without excitons, local fields, phonons or spin–orbit coupling", "program": "dft", "known_error": "In our tests on three crystals of molecules or rare-gas atoms the refractive index was 6 to 9% too high, partly because their relaxed cells are denser than the measured ones."}, "notes": ["Local fields, which are strong in a molecule or a molecular ion, would lower the index most along its bonds, and can halve the birefringence, though they hardly changed a carbonate's.", "The onsets rest on HSE06's gap, which is too narrow in such crystals, and leave out excitons, which lower a real edge and so take back much of that error, or reverse it. In our two tests, that gap lay 0.3 and 0.4 eV above the measured edge of absorption.", "Coordinates of k are in the reciprocal axes of the conventional cell.", "The remaining notes are on the crystal's structure and ground state.", "In a crystal of molecules, the gap in r²SCAN+rVV10 was typically 35 to 45% narrower than by G₀W₀ in our tests."], "values": {"refractive_index_at_long_wavelengths": 1.63, "electronic_permittivity": 2.67, "refractive_index_at_589_nm": 1.66, "refractive_index_at_589_nm_by_polarisation": {"at 49° from c": 1.57, "at 42° from c": 1.69, "at 48° from a": 1.71}, "birefringence_at_long_wavelengths": 0.122, "birefringence_at_589_nm": 0.138, "abbe_number": 38, "onset_of_direct_absorption_at_1_per_μm_eV": 4.64, "onset_above_band_gap_eV": 0.09, "onset_of_direct_absorption_at_10_per_μm_eV": 4.65, "direct_absorption_at_589_nm_per_μm": 0, "efficiency_of_an_ideal_solar_cell_0.5_μm_thick_by_direct_absorption_percent": 0.0}, "structure": {"cell": {"a": 6.396, "b": 8.581, "c": 11.227, "alpha": 106.98, "beta": 91.86, "gamma": 95.55}, "sites": [["C", "2i", 0.01, 0.4268, 0.301], ["C", "2i", 0.015, 0.2431, 0.8689], ["C", "2i", 0.1488, 0.1929, 0.9633], ["C", "2i", 0.1832, 0.8751, 0.1797], ["C", "2i", 0.1938, 0.6808, 0.7474], ["C", "2i", 0.2924, 0.1998, 0.531], ["C", "2i", 0.3069, 0.4305, 0.4374], ["C", "2i", 0.3114, -0.0004, 0.6326], ["C", "2i", 0.3205, 0.6254, 0.8415], ["C", "2i", 0.3484, 0.3089, 0.0128], ["C", "2i", 0.4013, 0.3557, 0.5172], ["C", "2i", 0.4054, 0.5738, 0.4204], ["C", "2i", 0.4776, 0.2606, 0.11], ["H", "2i", 0.0185, 0.449, 0.6454], ["H", "2i", 0.028, 0.6331, 0.0877], ["H", "2i", 0.0541, 0.1837, 0.0413], ["H", "2i", 0.1078, 0.4358, 0.2242], ["H", "2i", 0.1106, 0.2526, 0.7916], ["H", "2i", 0.1442, 0.9995, 0.2241], ["H", "2i", 0.1276, 0.2145, 0.5536], ["H", "2i", 0.1565, 0.8061, 0.7906], ["H", "2i", 0.1466, 0.0027, 0.6565], ["H", "2i", 0.1915, 0.0688, 0.9201], ["H", "2i", 0.2253, 0.6209, 0.9202], ["H", "2i", 0.2775, 0.8385, 0.2478], ["H", "2i", 0.2823, 0.8815, 0.1033], ["H", "2i", 0.2881, 0.6835, 0.6683], ["H", "2i", 0.2849, 0.1016, 0.4415], ["H", "2i", 0.3187, 0.903, 0.5443], ["H", "2i", 0.3076, 0.4342, 0.0533], ["H", "2i", 0.335, 0.6328, 0.3586], ["H", "2i", 0.359, 0.5003, 0.7988], ["H", "2i", 0.4029, 0.9721, 0.706], ["H", "2i", 0.3818, 0.257, 0.1887], ["H", "2i", 0.4447, 0.3136, 0.9346], ["H", "2i", 0.4829, 0.8651, 0.9303], ["O", "2i", 0.118, 0.3529, 0.38], ["O", "2i", 0.4003, 0.1533, 0.6245]], "relaxed_in": "r²SCAN+rVV10", "starting_structure": "a measured one from the Crystallography Open Database"}, "ground_state": {"method": "r²SCAN+rVV10", "program": "dft", "energy_above_hull_meV_per_atom": 111, "magnetic_order": "none"}, "notes_on_the_results": {"notes": ["Every transition is moved up by 0.83 eV, which makes the least direct gap 4.64 eV, as in HSE06. The band gap in HSE06 is 4.55 eV, and without phonons nothing is absorbed between the two.", "The transition across r²SCAN+rVV10's least direct gap, at the zone-boundary point k = (0.5, −0.5, 0), is allowed: its Kane energy 2|p|²/m is 1.02 eV, as a mean over polarisations.", "Some polarisation reaches 1 per μm at 4.64 eV, and each has done so by 5.69 eV. But they don't all reach it at once until 6.25 eV.", "Up to 12 eV, the mean ε₂, smoothed by 0.1 eV, has peaks of 1.6 at 4.7 eV, 1.8 at 5.5 eV, 0.73 at 6.6 eV and 0.77 at 7.0 eV.", "The remaining notes are on the crystal's structure and ground state.", "Its volume ends 10% smaller than in the measured structure from which it began. The calculation leaves out thermal and zero-point expansion."]}, "run_times": {"this_property": ["HSE06 single point with band energies (76 atoms, 12 k-points, bands at 6 k-points): 19 s on 16 vCPUs (AMD EPYC).", "r²SCAN+rVV10 single point with independent-particle optics (76 atoms, 36 k-points, 18-point k-mesh for the optics, 246 bands, k·p interpolation between the k-points): 37 s on 16 vCPUs (Intel Xeon).", "r²SCAN+rVV10 single point with independent-particle optics (76 atoms, 36 k-points, 1 k-point for the optics, 106 empty bands): 27 s on 16 vCPUs (AMD EPYC).", "Together these used 22 vCPU-minutes."]}}